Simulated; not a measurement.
{"formula": "C13H18ClNO2S", "space_group": "P-1", "property": "band gap", "method": {"name": "HSE06, without phonons or spin–orbit coupling, but for the values that name the coupling", "program": "dft", "known_error": "In our tests on crystals of molecules or rare-gas atoms, HSE06's gap was 2 to 4.6 eV narrower than our G₀W₀'s and 3.8 narrower than one measured band gap, though 0.3 above one edge of absorption."}, "notes": ["HSE06's band edges were sought on its k-mesh, at points where the ground state's bands lie at or near their edges, and where its own levels pointed to a narrower gap. So a place that symmetry doesn't fix is usually taken from those bands, and is only rough.", "Coordinates of k are in the reciprocal axes of the conventional cell."], "values": {"band_gap_eV": 5.15, "gap_type": "indirect", "valence_top_at": "zone-boundary point k = (0, 0.5, 0.5)", "conduction_bottom_at": "zone-boundary point k = (0.5, 0.5, 0)", "least_direct_gap_eV": 5.19, "least_direct_gap_at": "near k = (0.5, 0.44, 0.18)", "band_gap_with_spin_orbit_eV": 5.15}, "structure": {"cell": {"a": 6.572, "b": 9.551, "c": 11.087, "alpha": 78.38, "beta": 81.93, "gamma": 73.28}, "sites": [["C", "2i", -0.0197, 0.2715, 0.3101], ["C", "2i", 0.0229, 0.8058, 0.1583], ["C", "2i", 0.0522, 0.1037, 0.7516], ["C", "2i", 0.085, 0.2982, 0.8483], ["C", "2i", 0.0777, 0.2612, 0.1779], ["C", "2i", 0.1001, 0.3441, 0.3766], ["C", "2i", 0.2166, 0.8207, 0.0732], ["C", "2i", 0.229, 0.1157, 0.6705], ["C", "2i", 0.2602, 0.3146, 0.766], ["C", "2i", 0.3151, 0.1811, 0.1741], ["C", "2i", 0.3316, 0.2229, 0.6774], ["C", "2i", 0.3366, 0.2631, 0.3724], ["C", "2i", 0.4372, 0.2509, 0.2408], ["H", "2i", 0.0154, 0.8397, 0.6376], ["H", "2i", 0.0319, 0.9757, 0.2568], ["H", "2i", -0.005, 0.2042, 0.133], ["H", "2i", 0.0351, 0.3431, 0.473], ["H", "2i", 0.0286, 0.3695, 0.9175], ["H", "2i", 0.0562, 0.3732, 0.124], ["H", "2i", 0.0826, 0.4602, 0.3334], ["H", "2i", 0.1874, 0.6662, 0.6895], ["H", "2i", 0.1892, 0.9305, 0.0149], ["H", "2i", 0.2646, 0.737, 0.0134], ["H", "2i", 0.2843, 0.0434, 0.602], ["H", "2i", 0.3503, 0.8082, 0.1268], ["H", "2i", 0.3409, 0.3975, 0.7704], ["H", "2i", 0.3377, 0.066, 0.2218], ["H", "2i", 0.3561, 0.1477, 0.418], ["H", "2i", 0.3859, 0.1775, 0.0791], ["H", "2i", 0.3952, 0.8109, 0.7574], ["H", "2i", 0.4043, 0.4432, 0.4293], ["O", "2i", 0.3284, 0.9015, 0.4494], ["O", "2i", 0.3534, 0.6559, 0.3943], ["N", "2i", 0.4537, 0.3303, 0.437], ["S", "2i", 0.453, 0.7545, 0.4323], ["Cl", "2i", 0.4444, 0.4335, 0.1547]], "relaxed_in": "r²SCAN+rVV10", "starting_structure": "a measured one from the Crystallography Open Database"}, "ground_state": {"method": "r²SCAN+rVV10", "program": "dft", "energy_above_hull_meV_per_atom": 173, "band_gap_eV": 4.28, "magnetic_order": "none"}, "notes_on_the_results": {"notes": ["Spin–orbit coupling doesn't change the gap in r²SCAN on this structure, and so is taken not to change HSE06's.", "The remaining notes are on the crystal's structure and ground state.", "Its volume ends 8% smaller than in the measured structure from which it began. The calculation leaves out thermal and zero-point expansion."]}, "run_times": {"this_property": ["HSE06 single point with band energies (72 atoms, 12 k-points, bands at 7 k-points): 36 s on 32 vCPUs (Intel Xeon).", "r²SCAN single point, 2 runs (72 atoms): 13 s (18 k-points) and 16 s (72 k-points) on 16 vCPUs.", "r²SCAN single point with band energies, 3 runs (72 atoms, 18 k-points): from 18 s (bands at 15 k-points) to 37 s (bands at 95 k-points) on 16 vCPUs (Intel Xeon), summing to 88 s.", "r²SCAN+SOC single point with band energies (72 atoms, 18 k-points, with a search for the band edges over many further k-points): 37 s on 16 vCPUs (Intel Xeon).", "Together these used 60 vCPU-minutes.", "Of these, the runs added for a study of the band edges with spin–orbit coupling (methods run: r²SCAN, r²SCAN+SOC) used 41 vCPU-minutes.", "A calculation may also rest on runs that weren't added for it."]}}